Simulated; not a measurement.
{"formula": "SrHg2CdF8", "space_group": "I-4m2", "property": "spin–orbit splittings at the band edges", "method": {"name": "r²SCAN with spin–orbit coupling", "program": "dft", "known_error": "In our tests on 11 semiconductors with no atom heavier than tellurium, r²SCAN's split-off energies were typically 5% under the measured ones (in Carrier and Wei, arXiv:cond-mat/0403409), while its gaps are usually too narrow, and its spin splittings have had only one test against measurement (Sakano et al., arXiv:1205.3005)."}, "notes": ["The bands, and so the gap, were made self-consistent with spin–orbit coupling, with no atom moved.", "The remaining notes are on the crystal's structure and ground state.", "The gap of a halide in r²SCAN is typically 25 to 35% too narrow, by our tests.", "With spin–orbit coupling a gap in r²SCAN is usually too narrow, so it needn't be nearer the real one than the gap without."], "structure": {"cell": {"a": 5.567, "c": 11.148}, "sites": [["Sr", "2a", 0, 0, 0], ["Hg", "2b", 0, 0, 0.5], ["Hg", "2c", 0, 0.5, 0.25], ["Cd", "2d", 0, 0.5, 0.75], ["F", "16j", 0.2415, 0.25, 0.629]], "relaxed_in": "r²SCAN", "starting_structure": "a calculated one from the Alexandria database"}, "values": {"r²SCAN_gap_without_the_coupling_eV": 2.65, "r²SCAN_gap_with_the_coupling_eV": 2.49, "valence_top_at": "Γ", "conduction_bottom_at": "Γ", "valence_spin_splitting_meV": 1, "valence_spin_splitting_coefficient_α_eV_Å": "under 0.05", "conduction_spin_splitting_meV": 0, "conduction_spin_splitting_coefficient_α_eV_Å": "under 0.05"}, "ground_state": {"method": "r²SCAN", "program": "dft", "energy_above_hull_meV_per_atom": 11, "magnetic_order": "none"}, "notes_on_the_results": {"notes": ["Without the coupling, neither edge is a threefold level that lies clear of the other bands, so no split-off energy is given.", "Spins at the valence edge: the band's two branches lie 1.2 meV apart. The edge lies 0.026 Å⁻¹ from Γ, where time reversal makes them meet, and under 1 meV higher than the band there. Near Γ they have no splitting that is linear in k, or one with a coefficient under 0.05 eV Å. The fit gives about 0.025, which is too small to be resolved here.", "Spins at the conduction edge: the band's two branches lie within 1 meV of each other. Near Γ they have no splitting that is linear in k, or one with a coefficient under 0.05 eV Å."]}, "run_times": {"this_property": ["r²SCAN+SOC single point with band energies (12 atoms, 75 k-points, with a search for the band edges over many further k-points): 13 s on 16 vCPUs (AMD EPYC)."]}}